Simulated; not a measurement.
{"formula": "CaRhO3", "space_group": "P6_322", "property": "Bader charges", "method": {"name": "r²SCAN, with Bader's analysis of the density", "program": "our DFT code", "known_error": "In our tests on over 100 crystals, our DFT code's and VASP's mean charges of an element differed by 0.01 e in the median, and by about 0.3 e at most, in perchlorates, where our DFT code's match a calculation with all the electrons."}, "notes": ["A Bader charge is not an oxidation state: in a salt it's usually smaller, and in an alloy it also counts how the atoms share the space.", "Our own script averages the atoms' charges, and gives any maximum of the density on a bond between two like atoms of a non-metal or metalloid to those atoms.", "Electrons between the atoms, as in an electride, count as an atom's unless the density has a maximum there.", "The remaining notes are on the crystal's structure and ground state.", "Without a U, r²SCAN can turn an insulating oxide or halide with moments into a metal.", "r²SCAN can give a metal moments that are too large, or that the real one lacks, and can choose the wrong order."], "caution": "The crystal's structure or ground state is in some doubt; see the notes after the results.", "structure": {"cell": {"a": 5.453, "c": 5.191}, "sites": [["Ca", "2c", "1/3", "2/3", 0.25], ["Rh", "2b", 0, 0, 0.25], ["O", "6g", 0.7205, 0, 0]], "relaxed_in": "r²SCAN", "starting_structure": "a calculated one from the Alexandria database"}, "values": {"mean_charges_e": {"Ca": 1.63, "Rh": 1.53, "O": -1.05}, "mean_basin_volumes_Å3": {"Ca": 12.1, "Rh": 11.1, "O": 14.5}}, "ground_state": {"method": "r²SCAN", "program": "our DFT code", "energy_above_hull_meV_per_atom": 63, "magnetic_order": "antiferromagnetic", "kind_of_order_is_decided_in_this_method": false}, "notes_on_the_results": {"notes": ["The remaining notes are on the crystal's structure and ground state.", "The crystal lies 63 meV per atom above another structure of this formula, one from the Materials Project in space group Cmcm.", "The magnetic order is undecided, since the lowest states are too close to rank with confidence.", "The ground state leaves out spin–orbit coupling, which is strong on Rh, and can change or remove the moments, and with them the order and any gap."]}, "run_times": {"this_property": ["Our DFT code, r²SCAN single point with Bader charges (20 atoms, 500 k-points, spin-polarised): 64 s on 16 vCPUs (AMD EPYC)."]}}